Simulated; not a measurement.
{"formula": "BaCa5As4", "space_group": "C2/m", "property": "effective masses", "method": {"name": "r²SCAN+rVV10 without spin–orbit coupling or phonons, as the bare bands' conductivity masses, averaged over each edge's carriers at 300 K", "program": "The DFT code and BoltzTraP2 26.3.1", "known_error": "In our tests against HSE06 with spin–orbit coupling, r²SCAN's mean masses were 8% off for the electrons of 12 semiconductors and 13% off for the holes of nine, which were mostly too light."}, "notes": ["A carrier's mass is the harmonic mean over directions.", "The distance to the next band is the least at one k-point, among the states within 0.1 eV of the edge.", "Coordinates of k are in the reciprocal axes of the conventional cell."], "caution": "Some of these results are doubtful; see the notes after them.", "structure": {"cell": {"a": 17.552, "b": 4.68, "c": 7.497, "beta": 95.04}, "sites": [["Ba", "2a", 0, 0, 0], ["Ca", "2c", 0, 0, 0.5], ["Ca", "4i", 0.3252, 0, 0.0096], ["Ca", "4i", 0.336, 0, 0.5205], ["As", "4i", 0.1915, 0, 0.2427], ["As", "4i", 0.4529, 0, 0.2686]], "relaxed_in": "r²SCAN+rVV10", "starting_structure": "a calculated one from the Alexandria database"}, "values": {"electron_mass_mₑ": 0.83, "electron_masses_by_direction_mₑ": {"along b": 0.7, "at 12° from [10−1]": 0.78, "at 32° from [101]": 1.1}, "electron_density_of_states_mass_mₑ": 1.4, "effective_density_of_conduction_states_at_300_K_per_cm3": 4.1e+19, "conduction_bottom_at": "near k = (1, 0.42, 0)", "distance_to_the_next_conduction_band_eV": 0.11, "hole_mass_mₑ": 0.88, "hole_masses_by_direction_mₑ": {"at 3° from c": 0.45, "along b": 0.97, "at 3° from the normal to the bc plane": 6.4}, "hole_density_of_states_mass_mₑ": 1.2, "effective_density_of_valence_states_at_300_K_per_cm3": 3.2e+19, "valence_top_at": "zone-boundary point k = (1, 0, 0)", "distance_to_the_next_valence_band_eV": 0.31}, "ground_state": {"method": "r²SCAN+rVV10", "program": "dft", "energy_above_hull_meV_per_atom": 107, "magnetic_order": "none"}, "notes_on_the_results": {"notes": ["HSE06 puts the conduction bottom at Γ, so the electrons' masses may differ from these.", "The remaining notes are on the crystal's structure and ground state.", "At its size, the gap in r²SCAN+rVV10 is typically 20 to 40% too narrow, by our tests, and can be under half the real one."]}, "run_times": {"this_property": ["r²SCAN+rVV10 single point with band energies, 6 runs (10 atoms, 36 k-points): from 8 s (bands at 58 k-points) to 19 s (bands at 320 k-points) on 16 vCPUs, summing to 81 s.", "BoltzTraP2, band interpolation and Boltzmann transport (10 atoms, 4 bands, 622 irreducible k-points): 29 s on 4 vCPUs (AMD EPYC).", "Together these used 24 vCPU-minutes."]}}